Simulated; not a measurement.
{"formula": "C2HO2Br3", "space_group": "C2/c", "property": "band gap", "method": {"name": "HSE06, without phonons or spin–orbit coupling, but for the values that name the coupling", "program": "dft", "known_error": "In our tests on crystals of molecules or rare-gas atoms, HSE06's gap was 2 to 4.6 eV narrower than our G₀W₀'s and 3.8 narrower than one measured band gap, though 0.3 above one edge of absorption."}, "notes": ["HSE06's band edges were sought on its k-mesh, at points where the ground state's bands lie at or near their edges, and where its own levels pointed to a narrower gap. So a place that symmetry doesn't fix is usually taken from those bands, and is only rough.", "Coordinates of k are in the reciprocal axes of the conventional cell."], "values": {"band_gap_eV": 4.79, "gap_type": "indirect", "valence_top_at": "near k = (0, 0.57, 0)", "conduction_bottom_at": "near k = (1, 0.14, 0)", "least_direct_gap_eV": 4.83, "least_direct_gap_at": "near k = (1, 0.08, 0)", "band_gap_with_spin_orbit_eV": 4.72}, "structure": {"cell": {"a": 11.149, "b": 5.73, "c": 19.329, "beta": 103.24}, "sites": [["C", "8f", 0.0603, 0.2393, 0.0653], ["C", "8f", 0.1059, 0.4194, 0.1243], ["H", "8f", 0.1122, -0.0053, 0.0138], ["O", "8f", 0.0498, 0.2116, 0.4596], ["O", "8f", 0.1488, 0.1214, 0.0483], ["Br", "8f", 0.0232, 0.359, 0.8713], ["Br", "8f", 0.1482, 0.2366, 0.2117], ["Br", "8f", 0.2505, 0.418, 0.6089]], "relaxed_in": "r²SCAN+rVV10", "starting_structure": "a measured one from the Crystallography Open Database"}, "ground_state": {"method": "r²SCAN+rVV10", "program": "dft", "energy_above_hull_meV_per_atom": 170, "band_gap_eV": 3.76, "magnetic_order": "none"}, "notes_on_the_results": {"notes": ["The gap with spin–orbit coupling is HSE06's, less the 0.07 eV that the coupling takes from the gap in r²SCAN on this structure."]}, "run_times": {"this_property": ["HSE06 single point with band energies (32 atoms, 12 k-points, bands at 8 k-points): 32 s on 16 vCPUs (AMD EPYC).", "r²SCAN single point (32 atoms, 15 k-points): 13 s on 4 vCPUs (AMD EPYC).", "r²SCAN single point (32 atoms, 80 k-points): 11 s on 16 vCPUs (AMD EPYC).", "r²SCAN single point with band energies, 3 runs (32 atoms, 15 k-points): from 9 s (bands at 29 k-points) to 14 s (bands at 48 k-points) on 16 vCPUs (AMD EPYC), summing to 34 s.", "r²SCAN+SOC single point with band energies (32 atoms, 15 k-points, with a search for the band edges over many further k-points): 21 s on 16 vCPUs (AMD EPYC).", "Together these used 27 vCPU-minutes.", "Of these, the runs added for a study of the band edges with spin–orbit coupling (methods run: r²SCAN, r²SCAN+SOC) used 18 vCPU-minutes.", "A calculation may also rest on runs that weren't added for it."]}}